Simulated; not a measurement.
{"formula": "ReO3F", "space_group": "P2/c", "property": "refractive index and optical absorption", "method": {"name": "r²SCAN+rVV10 by independent particles, moved to HSE06's gap, without excitons, local fields, phonons or spin–orbit coupling", "program": "dft", "known_error": "In our tests on 54 crystals with direct gaps over 1.2 eV, it missed the refractive index measured below the gap by 3% on average, while Abbe numbers were about a quarter too high, and absorption near the edge was often only half the measured."}, "notes": ["Local fields would lower the index and the absorption most for light polarised perpendicular to its chains. If p, d or f levels of Re form a band edge, spin–orbit coupling mixes them, which can brighten a weak or forbidden transition, though not one that parity forbids.", "The onsets share the error of HSE06's gap. In our tests on 35 oxides of early transition metals to which it gave over 4 eV, HSE06's gap was always wider than the measured one, mostly an edge of absorption, by 1.0 eV on average.", "Coordinates of k are in the reciprocal axes of the conventional cell.", "The remaining notes are on the crystal's structure and ground state.", "The gap in r²SCAN+rVV10 is typically 20 to 30% too narrow, by our tests."], "structure": {"cell": {"a": 6.741, "b": 5.906, "c": 10.182, "beta": 90.05}, "sites": [["Re", "2e", 0, 0.0553, 0.25], ["Re", "4g", 0.3344, 0.2834, 0.8644], ["O", "2f", 0.5, 0.5507, 0.25], ["O", "4g", 0.1494, 0.2298, 0.1652], ["O", "4g", 0.1655, 0.032, 0.8908], ["O", "4g", 0.1881, 0.4993, 0.9107], ["O", "4g", 0.485, 0.2412, 0.9937], ["F", "2f", 0.5, 0.9553, 0.25], ["F", "4g", 0.1669, 0.234, 0.6877]], "relaxed_in": "r²SCAN+rVV10", "starting_structure": "a calculated one from the Materials Project"}, "values": {"refractive_index_at_long_wavelengths": 2.07, "electronic_permittivity": 4.28, "refractive_index_at_589_nm": 2.14, "refractive_index_at_589_nm_by_polarisation": {"along b": 2.12, "along c": 2.12, "along a": 2.18}, "birefringence_at_long_wavelengths": 0.062, "birefringence_at_589_nm": 0.062, "abbe_number": 22, "onset_of_direct_absorption_at_1_per_μm_eV": 4.59, "onset_above_band_gap_eV": 0.06, "onset_of_direct_absorption_at_10_per_μm_eV": 4.67, "direct_absorption_at_589_nm_per_μm": 0, "efficiency_of_an_ideal_solar_cell_0.5_μm_thick_by_direct_absorption_percent": 0.0}, "ground_state": {"method": "r²SCAN+rVV10", "program": "dft", "energy_above_hull_meV_per_atom": 0, "magnetic_order": "none"}, "notes_on_the_results": {"notes": ["Every transition is moved up by 1.09 eV, which makes the least direct gap 4.57 eV, as in HSE06. The band gap in HSE06 is 4.53 eV, and without phonons nothing is absorbed between the two.", "The transition across r²SCAN+rVV10's least direct gap, at the zone-boundary point k = (0.5, 0, 0), is weak: its Kane energy 2|p|²/m is 0.23 eV, as a mean over polarisations. The first transition at that point whose mean Kane energy is 1 eV or more lies 0.42 eV higher. But absorption is strong just above that gap, so the transition across the least direct gap doesn't describe the edge.", "The polarisations' onsets lie close together: their spread, from where one reaches 1 per μm to where all do, is 0.06 eV.", "Up to 12 eV, the mean ε₂, smoothed by 0.1 eV, has 5 peaks, of which the lowest in energy and the most prominent are 5.9 at 5.2 eV, 7.8 at 6.1 eV, 4.0 at 7.8 eV and 4.9 at 11.0 eV."]}, "run_times": {"this_property": ["HSE06 single point with band energies (30 atoms, 18 k-points, bands at 8 k-points): 48 s on 16 vCPUs (AMD EPYC).", "r²SCAN+rVV10 single point with independent-particle optics, 2 runs (30 atoms, 48 k-points): 22 s (1 k-point for the optics, 77 empty bands) and 4.1 min (118 empty bands, k·p interpolation between the k-points) on 16 vCPUs (AMD EPYC).", "Together these used 85 vCPU-minutes."]}}